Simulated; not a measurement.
{"formula": "BaMoF6", "space_group": "P-1", "property": "lattice thermal conductivity", "of": {"temperature_K": 600}, "method": {"name": "the phonons' Boltzmann equation with three-phonon, four-phonon and isotope scattering but none by spins, and wave-like tunnelling between branches, on forces from r²SCAN+U", "program": "The DFT code, phono3py 4.13 and FourPhonon 1.3, with our own scripts for the force constants", "known_error": "Our test against measurement left out runs that failed such a check."}, "notes": ["The crystal is taken as perfectly ordered, and any mixing of its elements on one kind of site, as in a solid solution, would usually lower the conductivity, and greatly if their masses differ widely.", "The forces are those of the ferromagnetic state that was calculated, at 0 K. Heat that the spins carry is left out, and so is their scattering of phonons. That scattering would lower the lattice's part, above all where the spins are disordered. In our test at 300 K, MnF₂, MnO and MnTe, and NiO and Fe₂O₃ with a U, came out at 0.7 to 1.4 times their measured conductivities, but Cr₂O₃ at 3.4 times.", "An element's sites are numbered in the order in which the structure lists them.", "Wavevectors q are in the reciprocal axes of the conventional cell.", "The remaining notes are on the crystal's structure and ground state.", "The gap in r²SCAN+U may be too narrow, but a U on Mo or W can also open a gap in a crystal that is really a metal.", "r²SCAN+U can choose the wrong magnetic order, or give one to a crystal that really has none.", "With a U, an order of the d orbitals can distort a crystal far more than it really does."], "caution": "Some of these results are doubtful; see the notes after them.", "structure": {"cell": {"a": 4.779, "b": 4.976, "c": 5.019, "alpha": 96.97, "beta": 97.14, "gamma": 97.62}, "sites": [["Ba", "1a", 0, 0, 0], ["Mo", "1h", 0.5, 0.5, 0.5], ["F", "2i", 0.1662, 0.5687, 0.2698], ["F", "2i", 0.2682, 0.1707, 0.5674], ["F", "2i", 0.4355, 0.7395, 0.8339]], "relaxed_in": "r²SCAN+U (U = 2.7 eV on Mo)", "starting_structure": "a calculated one, made by putting other elements into a structure from the Materials Project or the Crystallography Open Database and relaxing it with the learned potential PET-OMat"}, "values": {"conductivity_W_per_m_K": null}, "ground_state": {"method": "r²SCAN+U", "program": "dft", "energy_above_hull_meV_per_atom": 0, "magnetic_order": "ferromagnetic", "kind_of_order_is_decided_in_this_method": false}, "notes_on_the_results": {"notes": ["Those differ slightly, which adds to the error of any difference between the runs, and can by itself fail a check.", "The conductivity isn't settled, since the fitted force constants miss the cubic forces by 33.4%, where the limit is 25%. That is a failure of the fit, which in a magnet or a metal can come of the electrons changing their state as the atoms move.", "Its phonons' widths are on average 10.1% of their frequencies, where we trust this perturbation theory only up to 8%. The solution itself came to 1.24 W/(m K), as a mean over directions. That and the figures below may be far off, and count as no values. In our tests, crystals that were too anharmonic mostly came out at 0.4 to 0.9 times their measured conductivities, but CuI at 4 times. The force constants were fitted to the forces in 178 randomly displaced supercells, with Born charges found by perturbation theory with PBEsol+U, on the crystal as relaxed in that, with a U of 4.38 eV on Mo.", "By direction, the solution came to 1.24 W/(m K) along a, 1.21 along b and 1.19 along c, and its principal values are 1.08, 1.17 and 1.47. The lowest lies 37° from c.", "The heat capacity is 2.73 MJ/(m³ K). In displacements as large as classical thermal motion's, the cubic forces are 30% of the harmonic ones. The strongest bonds set that figure, which says little of a loosely held atom. Over all the modes, most of which carry little heat, the phonons' widths are on average 10.1% of their frequencies. Four-phonon collisions make 17% of the scattering of those that carry the heat.", "Half of the heat is carried by phonons below 61 cm⁻¹, and nine tenths below 294, in a spectrum that reaches 627 and whose widest gap runs from 315 to 395. Half is carried by free paths of over 2.9 nm, in modes that hold 2.6% of the heat capacity. Half is carried by phonons that are faster than 2.2 km/s, and half by those that live longer than 1.3 ps. These medians follow whichever modes still carry the heat, so more scattering can raise them.", "By frequency, in steps of 100 cm⁻¹ from zero, the shares of the heat are 76, 10, 4, 0, 4 and 5%, with 1% above 600. By branch, counted from the lowest at each wavevector, the first 6 carry 24, 23, 24, 4, 3 and 2%, and the other 18 together 21%.", "These are the 8 modes with the largest shares of the heat on this mesh of 1,331 wavevectors, each with its number of equivalent wavevectors, its frequency, speed and lifetime, and their joint share: branch 3 at q = (1/11, 0, 0), ×2, 25 cm⁻¹, 4.0 km/s, 7.6 ps, 1.5%; branch 3 at q = (0, 1/11, 0), ×2, 22 cm⁻¹, 4.0 km/s, 6.5 ps, 1.2%; branch 2 at q = (0, 0, 1/11), ×2, 17 cm⁻¹, 2.6 km/s, 14 ps, 1.1%; branch 2 at q = (0, 1/11, 0), ×2, 18 cm⁻¹, 3.1 km/s, 9.4 ps, 1.1%; branch 3 at q = (0, 0, 1/11), ×2, 21 cm⁻¹, 3.8 km/s, 6.4 ps, 1.1%; branch 1 at q = (0, 1/11, 0), ×2, 15 cm⁻¹, 2.8 km/s, 7.7 ps, 0.7%; branch 3 at q = (1/11, −1/11, 0), ×2, 33 cm⁻¹, 4.0 km/s, 3.7 ps, 0.7%; branch 3 at q = (1/11, 0, −1/11), ×2, 31 cm⁻¹, 3.8 km/s, 3.9 ps, 0.6%. The modes nearest Γ also stand for the longer waves that the mesh misses, so their shares, and those of the lowest frequencies, depend on the mesh. The four-phonon rates are sampled at random, so the lifetime and share of a mode that is scattered mostly that way can be far off.", "It would be 16% higher without four-phonon scattering, the same with one isotope of each element, and the same by relaxation times. Tunnelling between modes gives 34% of it, or 0.42 W/(m K), which is left out of the shares of the heat above. Our own correction for the longest sound waves, which phono3py's mesh samples poorly, gives 5% of the conductivity. In grains of 100 nm, whose walls scatter every phonon, it is 1.19 W/(m K), or 96% as much. That includes 0.42 W/(m K) of tunnelling, which was calculated again with the walls' scattering added to the modes' widths. Of the heat in those grains, tunnelling aside, half is carried below 63 cm⁻¹ and nine tenths below 413, and the lowest three branches carry 69%. With tunnelling, the conductivity within such a grain is 1.20 W/(m K) along a, 1.16 along b and 1.15 along c. Tunnelling isn't calculated again for the mean values without four-phonon scattering and with one isotope of each element, but is held at 0.42 W/(m K).", "By the fitted force constants, the lowest optical mode at Γ is 96 cm⁻¹, with 59% of its kinetic energy on Ba, 26% on F (13% on F2) and 15% on Mo; and the lowest mode of the waves that double the cell, at q = (0, 1/2, 1/2), is 46 cm⁻¹, with 54% of its kinetic energy on Ba, 23% on F (14% on F3) and 23% on Mo. A mode can be low because its atoms are heavy, so these shares needn't show which atom is held most loosely.", "At 600 K its phonons are strongly damped. Heat then also shifts their frequencies, which is left out, and can change the value by a third or more.", "A separate calculation of its harmonic spectrum, by frozen waves, found no imaginary mode at its own wavevectors.", "The remaining notes are on the crystal's structure and ground state.", "The crystal's relaxation began in space group R-3m with 8 atoms in the primitive cell, and didn't keep that symmetry.", "The magnetic order is undecided, since the lowest states are too close to rank with confidence.", "The gap depends on the order: in r²SCAN+U and on the same k-points, another state, with opposed spins and no net moment, has a gap that is 0.09 eV wider."]}, "run_times": {"this_property": ["Drawing of randomly displaced supercells: 2 s on 4 vCPUs (AMD EPYC).", "r²SCAN+U single point, 98 runs (spin-polarised): from 14 s (40 atoms, 6 k-points) to 1.7 min (40 atoms, 2×2×2 k-mesh) on 16 vCPUs (AMD EPYC), summing to 52 min.", "r²SCAN+U single point, 83 runs (spin-polarised): from 21 s (24 atoms, 6 k-points) to 1.7 min (24 atoms, 12 k-points) on 4 vCPUs (AMD EPYC), summing to 62 min.", "r²SCAN+U single point (24 atoms, 2×2×2 k-mesh, spin-polarised): 5.2 min on 4 vCPUs (AMD EPYC).", "PBEsol+U single point, 4 runs (8 atoms, spin-polarised): from 7 s (48 k-points, light settings) to 15 s (90 k-points) on 4 vCPUs (AMD EPYC), summing to 41 s.", "PBEsol+U search for the lowest filling of the orbitals, 2 runs (8 atoms, 3×3×3 k-mesh, spin-polarised, light settings): 7 to 36 s each on 4 vCPUs (AMD EPYC).", "PBEsol+U relaxation, 2 runs (8 atoms, spin-polarised): 16 s (90 k-points, 10 steps) and 17 s (360 k-points, 2 steps) on 16 vCPUs (AMD EPYC).", "PBEsol+U single point with band energies, 3 runs (8 atoms, 360 k-points, spin-polarised): from 10 s (bands at 15 k-points) to 13 s (bands at 262 k-points) on 16 vCPUs (AMD EPYC), summing to 34 s.", "PBEsol+U DFPT permittivity and Born charges with their ground state (8 atoms, 144 k-points, further k-points of its own for the field's response, spin-polarised): 57 s on 16 vCPUs (AMD EPYC).", "phono3py and FourPhonon, phonon Boltzmann transport with three-phonon scattering and randomly sampled four-phonon processes, after a fit of force constants to given forces (8 atoms, 1,331 three-phonon q-points): 11 min on 16 vCPUs (Intel Xeon).", "Together these used 22 vCPU-hours."]}}